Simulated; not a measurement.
{"formula": "SrMoO4", "space_group": "I4_1/a", "property": "the electronic and static permittivities, Born charges and optical vibrations at Γ", "method": {"name": "the dielectric response, starting from the crystal as relaxed in HSE06+D3", "program": "our DFT code", "run_in": "HSE06+D3", "as_run": ["Our DFT code calculated the response to a field and the vibrations at Γ by perturbation theory in HSE06+D3, for the relaxed crystal. The force constants come from a coarser k-mesh than usual, and are corrected by the change that r²SCAN shows between the two."], "by_quantity": ["birefringence: HSE06+D3, of the electrons alone, at long wavelengths; in size", "refractive index: HSE06+D3, of the electrons alone, at long wavelengths"], "in_general": "Perturbation theory gives the electronic permittivity and, except in most magnets, the Born charges. Where it can't take the ground state's functional, another stands in. Harmonic vibrations give the ions' part. Against measurements, r²SCAN's electronic permittivity was typically 5% off (HSE06's 2%), at worst 31% high or 66% low, and the top frequency 3%. Across 120 crystals, r²SCAN's static permittivity was typically 4% off below 20, and 21% above. Our DFT code gives the electrons' response and force constants. A repeat uses VASP. Our own scripts take slopes where runs give only forces or Berry phases, impose symmetry and sum rules, find the modes, and apply Gonze and Lee's formulas."}, "notes": ["Our DFT code calculated the response to a field and the vibrations at Γ by perturbation theory in HSE06+D3, for the relaxed crystal. The force constants come from a coarser k-mesh than usual, and are corrected by the change that r²SCAN shows between the two."], "values": {"electronic_permittivity": 3.35, "static_permittivity": 9.2, "refractive_index": 1.829, "birefringence": 0.001, "lowest_optical_vibration_at_Γ_in_cm⁻¹": 99, "highest_vibration_at_Γ_without_the_longitudinal_shift_in_cm⁻¹": 942, "highest_vibration_at_Γ_with_the_longitudinal_shift_in_cm⁻¹": 952}, "structure": {"origin_choice": 2, "cell": {"a": 5.368, "c": 11.873}, "sites": [["Sr", "4a", 0, 0.25, 0.125], ["Mo", "4b", 0, 0.25, 0.625], ["O", "16f", 0.1381, 0.0141, 0.7065]], "relaxed_in": "HSE06+D3", "starting_structure": "a measured one from the Crystallography Open Database"}, "notes_on_the_results": {"notes": ["Electronic permittivity ε∞, with the ions held: 3.34 in the plane of a and b and 3.35 along c, with a mean of 3.35. Well below the gap and above the vibrations, the mean gives a refractive index of 1.829, and the birefringence is 0.001, with the higher index for a field along c.", "Born charges in e, as means over directions: Sr +2.87, Mo +4.46, O −1.83 (principal values −3.35, −1.15 and −0.99).", "Static permittivity, with the ions free and the cell held: 9.85 in the plane of a and b and 7.86 along c, with a mean of 9.18. Of the 5.84 that the ions add to the mean, 2.27 comes from the vibration at 133 cm⁻¹ (kinetic energy 75% O and 23% Sr), 1.09 from that at 169 cm⁻¹ (41% Sr, 36% O and 22% Mo) and 0.71 from that at 156 cm⁻¹ (63% Sr and 28% Mo). The polar vibrations' mean frequency, weighted by what each adds and taken over inverse squares, is 169 cm⁻¹.", "Optical vibrations at Γ, without the longitudinal shift, run from 99 to 942 cm⁻¹, and number 33. The lowest one's kinetic energy is 63% Mo, 22% O and 15% Sr, and the highest one's 100% O. With the field that a long polar wave brings, the highest frequency in any direction is 952 cm⁻¹, and that vibration's kinetic energy is 79% O and 21% Mo."]}, "run_times": {"this_calculation": ["Our DFT code, HSE06+D3 DFPT Γ-point phonons with their ground state (12 atoms, 32 k-points): 6.5 min on 16 vCPUs (AMD EPYC).", "Our DFT code, r²SCAN DFPT Γ-point phonons with their ground state, 2 runs (12 atoms): 51 s (32 k-points) and 2.1 min (75 k-points) on 16 vCPUs (Intel Xeon).", "Our DFT code, HSE06 single point (12 atoms, 16 k-points): 9 s on 16 vCPUs (AMD EPYC).", "Our DFT code, HSE06 DFPT permittivity and Born charges with their ground state (12 atoms, 16 k-points): 58 s on 16 vCPUs (Intel Xeon).", "Together these used 2.8 vCPU-hours."]}}